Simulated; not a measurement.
{"formula": "PrB6", "space_group": "Pm-3m", "property": "relaxed structure and ground state", "method": {"name": "PBE", "program": "our DFT code", "in_general": "The crystal is relaxed with density functional theory in our DFT code, a plane-wave PAW code, using PBE, a GGA functional, with spin. DFT starts from a learned potential's guess (PET-MAD or PET-OMat) where that lies near the starting structure, and from the starting structure too where the guess goes far. A few collinear magnetic orders are tried wherever a moment survives, and the relaxation keeps the starting symmetry unless such an order lowers it. All this is at 0 K, for perfectly ordered crystals, without zero-point energy, spin–orbit coupling, a Hubbard U or long-range dispersion forces.", "caveats": ["Holding 4f in the core can leave false steps in formation energy against La and Lu, which keep it in the valence. We haven't measured them in PBE. A frozen 4f shell overstates the lanthanides' contraction. In our r²SCAN tests against measured cells, insulators' volumes were typically 2% too large with Pr or Nd and 1 to 2% too small with Dy to Tm, against 0.5% too large with Y, La or Lu.", "Our PAW files hold the 4f electrons of Pr in the core, as those of a trivalent ion, so its 4f moments and levels are left out unless a method treats that shell by name."]}, "notes": ["Pr is calculated as trivalent, with its 4f electrons held in the core, so their moment and levels are left out. Its PAW file is pslibrary's, regenerated by Quantum ESPRESSO 7.5's atomic code with an added f projector that was set by agreement with VASP.", "Holding 4f in the core can leave false steps in formation energy against La and Lu, which keep it in the valence. We haven't measured them in PBE. A frozen 4f shell overstates the lanthanides' contraction. In our r²SCAN tests against measured cells, insulators' volumes were typically 2% too large with Pr or Nd and 1 to 2% too small with Dy to Tm, against 0.5% too large with Y, La or Lu."], "structure": {"cell": {"a": 4.146}, "sites": [["Pr", "1a", 0, 0, 0], ["B", "6f", 0.1999, 0.5, 0.5]], "relaxed_in": "PBE", "starting_structure": "a measured one from the Crystallography Open Database", "before_relaxation": {"space_group": "Pm-3m", "cell": {"a": 4.121}, "sites": [["Pr", "1a", 0, 0, 0], ["B", "6f", 0.207, 0.5, 0.5]]}}, "values": {"volume_Å3_per_atom": 10.18, "density_g_per_cm3": 4.79, "formation_energy_eV_per_atom": -0.476, "band_gap_eV": 0.0, "magnetic_order_without_4f_moments": "none"}, "measured": ["Measured at an unlisted temperature: a = 4.121 Å (Wyckoff, The Structure of Crystals, supplement to the second edition, 1935; COD 5910067). Cells that old were often given in kX units, and so may be 0.2% too short. The relaxed volume is 1.8% larger. In the measured cell, the relaxed fractional coordinates put every atom within 0.03 Å of its measured place."], "notes_on_the_results": {"notes": ["Relaxed PrB₆: space group Pm-3m, 7 atoms in the primitive cell, 10.18 Å³ per atom, 4.79 g/cm³", "Neighbours: Pr has 24 B at 3.05 Å. B has 5 B (1 at 1.66 and 4 at 1.76 Å) and 4 Pr at 3.05 Å.", "Formation energy: −0.476 eV per atom, from double hcp Pr (space group P6_3/mmc) and α-rhombohedral B (space group R-3m).", "Magnetism: no moments survive from a start with parallel spins. Pr's 4f moment is left out, since its 4f electrons are held in the core.", "Band gap (PBE): none, so it is a metal. The density of states at the Fermi level, averaged over about 0.1 eV, is 0.11 per eV per atom."]}, "run_times": {"this_calculation": ["Our DFT code, PBE single point, 4 runs (7 atoms): from 1 s (128 k-points, spin-polarised) to 3 s (500 k-points, spin-polarised, light settings) on 4 vCPUs (AMD EPYC), summing to 7 s.", "Our DFT code, PBE relaxation (7 atoms, 9×9×9 k-mesh, 5 steps): 6 s on 4 vCPUs (AMD EPYC).", "Our DFT code, PBE single point with band energies (7 atoms, 686 k-points, bands at 118 k-points): 2 s on 4 vCPUs (AMD EPYC).", "Together these used 60 vCPU-seconds."]}}